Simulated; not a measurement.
{"formula": "Ni9AlSb2", "space_group": "P4/mmm", "property": "Bader charges", "method": {"name": "r²SCAN, with Bader's analysis of the density", "program": "our DFT code", "known_error": "In our tests on over 100 crystals, our DFT code's and VASP's mean charges of an element differed by 0.01 e in the median, and by about 0.3 e at most, in perchlorates, where our DFT code's match a calculation with all the electrons."}, "notes": ["Sites are numbered by element in the order of the structure's list, and are given only where an element's atoms differ by 0.05 e or more.", "A Bader charge is not an oxidation state: in a salt it's usually smaller, and in an alloy it also counts how the atoms share the space.", "Our own script averages the atoms' charges, and gives any maximum of the density on a bond between two like atoms of a non-metal or metalloid to those atoms.", "Electrons between the atoms, as in an electride, count as an atom's unless the density has a maximum there.", "The values leave out spin–orbit coupling."], "values": {"mean_charges_e": {"Ni": -0.3, "Al": 1.96, "Sb": 0.36}, "charges_of_unlike_sites_e": {"Ni1": -0.49, "Ni2": -0.1, "Ni3": -0.13, "Ni4": -0.43}, "mean_basin_volumes_Å3": {"Ni": 11.9, "Al": 5.5, "Sb": 15.8}}, "structure": {"cell": {"a": 3.646, "c": 10.841}, "sites": [["Ni", "1a", 0, 0, 0], ["Ni", "2e", 0, 0.5, 0.5], ["Ni", "2g", 0, 0, 0.3321], ["Ni", "4i", 0, 0.5, 0.1574], ["Al", "1c", 0.5, 0.5, 0], ["Sb", "2h", 0.5, 0.5, 0.3256]], "relaxed_in": "r²SCAN", "starting_structure": "a calculated one from the Alexandria database"}, "ground_state": {"method": "r²SCAN", "program": "our DFT code", "energy_above_hull_meV_per_atom": 17, "magnetic_order": "none"}, "run_times": {"this_property": ["Our DFT code, r²SCAN single point with Bader charges (12 atoms, 588 k-points): 44 s on 4 vCPUs (AMD EPYC)."]}}